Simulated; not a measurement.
{"formula": "AgHg2GaS4", "space_group": "I-42m", "property": "surface energy and band edges", "of": {"face": "(1 1 0)", "termination": "half a plane of Hg, with S at 0.16 Å beneath it as cut"}, "method": {"name": "r²SCAN on a slab, with HSE06 for the band edges that are marked so", "program": "dft", "known_error": "In our tests on ten faces, ionisation energies were on average 0.4 eV off in HSE06 and 0.8 in r²SCAN, and up to 1.1 and 1.7 too low (MgO), and seven faces' affinities 0.3 and 0.4 eV off on average, and up to 0.9 and 1.2; the surface energy is untested."}, "notes": ["The cut leaves half of one plane on each side, and a face that ends in a whole plane can have very different values.", "The cut breaks 8.7 Hg–S (2.56 Å) and 4.4 Ag–S (2.56 Å) bonds per nm², for the two new faces together.", "The slab is bare and stoichiometric. A learned potential (PET-OMat) chose its cut and starting positions, from which r²SCAN relaxed it, with its middle held. A reconstruction may have been missed.", "The values leave out spin–orbit coupling.", "The remaining notes are on the crystal's structure and ground state.", "r²SCAN puts Cu's and Ag's filled d levels too high, so such a compound's gap is typically 0.6 to 1.1 eV too narrow, and can close."], "caution": "Some of these results are doubtful; see the notes after them.", "values": {"surface_energy_J_per_m2": 0.34, "ionisation_energy_eV": 6.03, "electron_affinity_eV": 5.5, "ionisation_energy_hse06_eV": 6.46, "electron_affinity_hse06_eV": 5.27, "gap_at_face_eV": 0.53, "tensile_surface_stress_averaged_over_directions_N_per_m": 0.3, "outer_atoms_move_out_from_slab_middle_A": {"Hg": -0.89}}, "structure": {"cell": {"a": 5.841, "c": 11.124}, "sites": [["Ag", "2a", 0, 0, 0], ["Hg", "4d", 0, 0.5, 0.25], ["Ga", "2b", 0, 0, 0.5], ["S", "8i", 0.2304, 0.2304, 0.3856]], "relaxed_in": "r²SCAN", "starting_structure": "a calculated one, made by putting other elements into a structure from the Materials Project or the Crystallography Open Database and relaxing it with the learned potential PET-OMat", "slab": {"atoms": 80, "thickness_A": 20.7, "surface_cell": {"a": 8.26, "b": 11.12, "gamma": 90.0}}}, "ground_state": {"method": "r²SCAN", "program": "dft", "energy_above_hull_meV_per_atom": 18, "magnetic_order": "none"}, "notes_on_the_results": {"notes": ["Relaxing moves Hg atoms by up to 1.2 Å, so the values are of a face that has rearranged, and may no longer end as it was cut.", "Another cut of this face gives 0.35 J/m², as the mean of its two sides."]}, "run_times": {"this_property": ["The learned potential PET-OMat, first guess at the structure, which DFT may not use (8 atoms): 10 s on 4 vCPUs (AMD EPYC).", "The learned potential PET-OMat, screening and relaxations of candidate slabs, 3 runs (at most 128 atoms): from 67 s (1 face) to 5.5 min (13 faces) on 16 vCPUs (AMD EPYC), summing to 7.9 min.", "r²SCAN relaxation in a fixed cell, 8 runs (cell with vacuum): from 22 s (24 atoms, 16 k-points, 5 steps) to 1.9 min (80 atoms, 6 k-points, 6 steps) on 16 vCPUs, summing to 8.7 min.", "r²SCAN single point, 8 runs: from 17 s (8 atoms, 175 k-points) to 75 s (48 atoms, 4 k-points, cell with vacuum) on 4 vCPUs (AMD EPYC), summing to 4.6 min.", "r²SCAN single point, 9 runs (cell with vacuum): from 22 s (24 atoms, 25 k-points) to 1.8 min (80 atoms, 12 k-points) on 16 vCPUs (AMD EPYC), summing to 7.1 min.", "r²SCAN single point with band energies, 4 runs (cell with vacuum): from 37 s (32 atoms, 25 k-points, bands at 28 k-points) to 3.8 min (80 atoms, 12 k-points, bands at 14 k-points) on 16 vCPUs (AMD EPYC), summing to 8.1 min.", "r²SCAN single point with band energies, 2 runs (8 atoms, bands at 1 k-point): 9 s (75 k-points) and 10 s (5×5×5 k-mesh) on 4 vCPUs (AMD EPYC).", "HSE06 single point with band energies (8 atoms, 75 k-points, bands at 1 k-point): 28 s on 16 vCPUs (AMD EPYC).", "HSE06 single point, 3 runs (cell with vacuum): from 4.5 min (24 atoms, 9 k-points) to 52 min (48 atoms, 4 k-points) on 16 vCPUs (AMD EPYC), summing to 67 min.", "HSE06 single point, unfinished (48 atoms, 6 k-points, cell with vacuum): 5.0 h on 16 vCPUs (Intel Xeon).", "Together these used 107 vCPU-hours.", "These runs were for 4 cuts of its faces together."]}}